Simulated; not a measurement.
{"formula": "HfZr2Ni2Pt2As4", "space_group": "Pm", "property": "orbital make-up of the electronic states", "method": {"name": "r²SCAN, with Löwdin's projections of the states", "program": "our DFT code", "known_error": "In our tests on 61 crystals, our DFT code and VASP agreed within 0.05 eV on a centre and 1 point on a share nine times in ten, but another choice of orbitals often changes a share by 10 to 60% of itself, and typically moves a centre by 0.1 eV, or by 0.3 for an early metal's d and 0.7 for a metal's p."}, "notes": ["Our DFT code projects the states on free atoms' orbitals, made orthogonal by Löwdin's method, and our own script averages over energy, so counts and shares are approximate.", "A shell's centre is the mean energy of the middle 80% of its filled states, over all its element's atoms, and its marks are the means around their 10% and 90% points. Its count includes its share of the bonds, so a formally empty shell has one too.", "Energies are from the Fermi level, and states are counted down to −12 eV, or −17 for Hf 5d, Zr 4d, As 4s and As 4p. A shell may have gaps between its marks, so its centre is a mean and needn't be a level. Weight in a distant band can pull a mark far out, and the centre too.", "Densities of states are of both spins, and are converged to about 5%, except beside narrow peaks and in dips. Those at the Fermi level are averaged over about 0.1 eV, so beside a steep edge they take in its tail.", "The rest of the states lies in shells that aren't named, such as most elements' outer s, or in no orbital, as between the atoms. Most metals' empty p shells aren't projected on, so their neighbours' counts and shares take in part of that weight.", "These states are calculated without spin–orbit coupling, which would split Hf 5d and Pt 5d."], "structure": {"cell": {"a": 6.555, "b": 3.877, "c": 7.427, "beta": 90.03}, "sites": [["Hf", "1a", 0, 0, 0], ["Zr", "1b", 0.0676, 0.5, 0.6265], ["Zr", "1b", 0.5521, 0.5, 0.4977], ["Ni", "1a", 0.9178, 0, 0.3626], ["Ni", "1b", 0.1565, 0.5, 0.2568], ["Pt", "1a", 0.3551, 0, 0.7522], ["Pt", "1b", 0.6995, 0.5, 0.8898], ["As", "1a", 0.2797, 0, 0.4005], ["As", "1a", 0.7782, 0, 0.6644], ["As", "1b", 0.3059, 0.5, 0.9671], ["As", "1b", 0.787, 0.5, 0.2112]], "relaxed_in": "r²SCAN", "starting_structure": "a calculated one from the Open Quantum Materials Database"}, "values": {"filled_shells": {"Hf 5d": {"electrons_per_atom": 3.0, "centre_eV": -3.47, "lower_mark_eV": null, "upper_mark_eV": -0.9}, "Zr 4d": {"electrons_per_atom": 3.1, "centre_eV": -3.11, "lower_mark_eV": -8.0, "upper_mark_eV": -0.7}, "Ni 3d": {"electrons_per_atom": 8.9, "centre_eV": -2.39, "lower_mark_eV": -4.2, "upper_mark_eV": -1.0}, "Pt 5d": {"electrons_per_atom": 8.8, "centre_eV": -4.04, "lower_mark_eV": -5.9, "upper_mark_eV": -1.8}, "As 4s": {"electrons_per_atom": 1.6, "centre_eV": -12.3, "lower_mark_eV": -13.2, "upper_mark_eV": -7.5}, "As 4p": {"electrons_per_atom": 3.7, "centre_eV": -4.52, "lower_mark_eV": -6.8, "upper_mark_eV": -1.4}}, "states_at_the_fermi_level_per_eV_per_atom": 0.26, "mean_states_per_eV_per_atom_in_ranges_from_the_fermi_level": {"−1.5 to 0 eV": 0.54, "−0.3 to 0 eV": 0.22, "0 to 0.3 eV": 0.35, "0 to 1.5 eV": 0.48}, "shares_at_the_fermi_level_percent": {"Zr 4d": 29, "Ni 3d": 27, "As 4p": 17, "Hf 5d": 10, "Pt 5d": 10, "As 4s": 2, "the rest": 6}, "states_at_the_fermi_level_per_eV_per_atom_of_its_element": {"Hf 5d": 0.3, "Zr 4d": 0.42, "Ni 3d": 0.38, "Pt 5d": 0.14, "As 4s": 0.012, "As 4p": 0.12}}, "ground_state": {"method": "r²SCAN", "program": "our DFT code", "energy_above_hull_meV_per_atom": 90, "magnetic_order": "none"}, "notes_on_the_results": {"notes": ["Part of Hf 5d lies far down, among the s bands, which pull its lower mark down to −8.6 eV, so that isn't given as a value.", "Within 1.5 eV of the Fermi level the density of states, per eV and atom and averaged over about 0.1 eV, is highest (0.90) at −0.75 eV. Within 1.5 eV of the Fermi level it is lowest (0.18) at −0.30 eV."]}, "run_times": {"this_property": ["Our DFT code, r²SCAN single point with density of states (11 atoms, 270 k-points, 1,530-point k-mesh for the density of states): 96 s on 16 vCPUs (AMD EPYC)."]}}